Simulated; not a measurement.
{"reaction": "CoBr2 + SiH4 → CoHBr + SiH3Br", "what": "Exchange of Br in cobalt dibromide with SiH4, giving the hydride and SiH3–Br, in the gas", "about": "Each species is calculated as one uncharged molecule in vacuum, in its lowest form found, whatever its form in a real solid, liquid or vapour. Molecules are chosen to fill series, and some have never been made.", "series": ["Exchange of X in CoX2 with SiH4, giving the hydride and SiH3–X, in the gas", "Exchange of Br in CoBr2 with a co-reactant, in the gas"], "method": {"program": "The DFT code, in Gaussian basis sets, with all electrons and scalar relativity (X2C).", "structures": "Shapes, conformers and spins were searched with the learned potential OrbMol-v2. The lowest few of each spin were then relaxed in PBE0-D3(BJ), which also gave the harmonic vibrations. That used x2c-TZVPPall on C and H, and the energies' basis on other atoms.", "energies": "Single points on those structures, each with a search for lower electronic states, in x2c-TZVPPall (quadruple zeta from K on) with added diffuse functions, and with no counterpoise correction. Open shells are unrestricted, and so is a singlet where that lowers it. Each species has the spin that is lowest in ωB97M-V, which is the main method. ωB97M(2) is a double hybrid. Its second-order term can fail badly for a partly filled d shell, above all in the first row.", "CCSD(T)": "On restricted Hartree–Fock orbitals, in x2c-TZVPPall, plus MP2's change on going to x2c-QZVPPall with added diffuse functions. Hf to Hg instead have cc-pwCVTZ-PP and cc-pwCVQZ-PP, with core potentials. The valence is correlated, with any shells just under it, and the rest is frozen. It isn't extrapolated to a complete basis.", "thermal_terms": "An ideal gas at 1 bar, of rigid rotors with PBE0-D3(BJ)'s unscaled harmonic vibrations. The entropy of modes under about 100 cm⁻¹ is damped by Grimme's formula. Only one conformer counts, so entropies and free energies of floppy molecules are rough. All the methods share these terms, and the spin–orbit shift.", "charges_and_bond_orders": "Intrinsic charges and spin populations come from the DFT code's own form of intrinsic atomic orbitals, and bond orders are Wiberg–Mayer indices in similar orbitals.", "spin_orbit_coupling": "Only degenerate radicals' first-order lowering is counted, from their PBE0 orbitals, or for a free atom from the DFT code's built-in PBE atom."}, "check_against_measurements": "This reaction counts as unchecked, as the check had too few cases like it. On 30 measured exchange enthalpies (nearly all the mean, per ligand, of replacing all of a centre's halides, methyls or hydrides with HF or water), ωB97M-V is off by a mean of 5 kJ/mol (11%), and passes the marks that were set beforehand.", "check_of_the_search": "Of 139 random reactions that were searched again, with 2.5 times the effort and other random starts, 0 of 263 species and 2 of 32 saddles came out over 4 kJ/mol lower. The largest fall in a barrier was 41 kJ/mol (13%). The reaction enthalpies moved by a mean of 0.1 kJ/mol (0.04%). That leaves out 1 whose repeat hadn't ended.", "products_less_reactants": {"enthalpy_at_298_K_kJ_per_mol": {"ωB97M-V": 85.6, "PBE0-D3(BJ)": 83.8, "r²SCAN-D4": 98.8, "ωB97M(2)": 95.8, "CCSD(T)": 85.4}, "agreement": "The 5 values agree on its sign. They span 15 kJ/mol, or 18% of ωB97M-V's.", "its_parts_kJ_per_mol": {"ωB97M-V electronic energy": 93.9, "spin–orbit shift": -3.8, "PBE0-D3(BJ) zero-point energy": -2.7, "heating to 298 K": -1.9}, "PBE0-D3(BJ)_entropy_at_298_K_J_per_mol_K": 23, "ωB97M-V_Gibbs_energy_at_1_bar_kJ_per_mol": {"298 K": 79, "500 K": 72, "700 K": 65}, "D3(BJ)_dispersion's_part_of_PBE0's_value_kJ_per_mol": -0.4}, "barrier": {"path": "One step, in the reactant's spin, in which one molecule of silane passes a hydrogen to the centre and takes the ligand, through a four-membered ring. No other mechanism was searched, and one may be faster. Oxidative addition followed by reductive elimination, a common path on a centre with d electrons to spare, wasn't searched.", "search": "It's the lowest found in 16 tries with the learned potential OrbMol-v2, refined in PBE0-D3(BJ). It was followed downhill to both sides in PBE0-D3(BJ) too.", "check_against_measurements": "This kind of step is unchecked, as the check had no such case. A check on 9 measured activation energies (of β-hydride elimination from alkyls of B, Al and Ga, and of the decay of SiH4, Si2H6 and GeH4) missed its marks, as only 5 gave a saddle in PBE0. With ωB97M-V added for such saddles, 9 of the same cases give one, and ωB97M-V is off by a mean of 10 kJ/mol (6.3%), and most on Si2H6, whose saddle lies under its products. Its changes between like molecules are 83% off, and too few are clear for a verdict.", "notes": ["In enthalpy the saddle lies below the separate products, so parting those takes more than this barrier."], "from_the_separate_reactants_to_the_saddle_without_tunnelling": {"enthalpy_at_298_K_kJ_per_mol": {"ωB97M-V": 80.2, "PBE0-D3(BJ)": 67.2, "r²SCAN-D4": 67.1, "ωB97M(2)": 83.3, "CCSD(T)": 77.1}, "agreement": "The 5 values agree on its sign. They span 16 kJ/mol, or 20% of ωB97M-V's.", "its_parts_kJ_per_mol": {"ωB97M-V electronic energy": 75.4, "spin–orbit shift": 6.1, "PBE0-D3(BJ) zero-point energy": 2.7, "heating to 298 K": -4.0}, "PBE0-D3(BJ)_entropy_at_298_K_J_per_mol_K": -116, "ωB97M-V_Gibbs_energy_at_1_bar_kJ_per_mol": {"298 K": 115, "500 K": 139, "700 K": 163}, "D3(BJ)_dispersion's_part_of_PBE0's_value_kJ_per_mol": -10.0}, "saddle_in_PBE0-D3(BJ)": {"imaginary_wavenumber_cm⁻¹": 120, "breaking": [{"bond": "Si–H", "length_Å": 1.763, "order": 0.44}, {"bond": "Co–Br", "length_Å": 2.395, "order": 0.37}], "forming": [{"bond": "Co–H", "length_Å": 1.64, "order": 0.31}, {"bond": "Br–Si", "length_Å": 2.493, "order": 0.56}], "moving_hydrogen's_intrinsic_charge_e": -0.34, "centre's_intrinsic_charge_e": 1.08, "atoms_Å": "Co 0.000 0.000 0.000; Br -1.343 -1.186 -1.350; Br 0.212 2.156 1.021; Si 2.218 0.868 1.749; H 1.414 -0.345 0.756; H 2.078 -0.149 2.819; H 2.571 2.121 2.480; H 3.338 0.675 0.796"}}, "rates": {"method": "Transition-state theory for this one path, with no tunnelling or recrossing, for a free precursor molecule in 100 Pa of the co-reactant. It's capped where the step or its reverse would outrun the collisions of hard spheres 5 Å across. Oxidative addition followed by reductive elimination, a common path on a centre with d electrons to spare, wasn't searched. It's the forward rate alone, in the high-pressure limit, so a small molecule at a reactor's pressure can be far slower, and a surface far faster. The rates aren't checked against measurements, and an error of 10 kJ/mol changes one 8-fold at 300 °C. The methods share their entropies, whose error can be tenfold too, and isn't in the spread.", "200 °C": {"log10_of_the_rate_per_s": {"ωB97M-V": -5.0, "PBE0-D3(BJ)": -3.5, "r²SCAN-D4": -3.5, "ωB97M(2)": -5.3, "CCSD(T)": -4.6}, "spread_across_methods_in_powers_of_ten": 1.8, "in_ωB97M-V": {"set_by": "the saddle", "ΔH_kJ_per_mol": 79, "log10_of_the_prefactor_of_exp(−ΔH/RT)_per_s": 3.8}}, "300 °C": {"log10_of_the_rate_per_s": {"ωB97M-V": -3.4, "PBE0-D3(BJ)": -2.2, "r²SCAN-D4": -2.2, "ωB97M(2)": -3.7, "CCSD(T)": -3.1}, "spread_across_methods_in_powers_of_ten": 1.5, "in_ωB97M-V": {"set_by": "the saddle", "ΔH_kJ_per_mol": 79, "log10_of_the_prefactor_of_exp(−ΔH/RT)_per_s": 3.8}}, "400 °C": {"log10_of_the_rate_per_s": {"ωB97M-V": -2.3, "PBE0-D3(BJ)": -1.3, "r²SCAN-D4": -1.2, "ωB97M(2)": -2.5, "CCSD(T)": -2.0}, "spread_across_methods_in_powers_of_ten": 1.3, "in_ωB97M-V": {"set_by": "the saddle", "ΔH_kJ_per_mol": 79, "log10_of_the_prefactor_of_exp(−ΔH/RT)_per_s": 3.9}}}, "species": [{"species": "CoBr2", "name": "cobalt dibromide", "formula": "Br2Co", "spin": "quartet", "⟨S²⟩_in_ωB97M-V": 3.762, "spins_tried": ["doublet", "quartet"], "starts_relaxed": {"by the learned potential": 14, "by DFT, until clearly higher": 7}, "in_PBE0-D3(BJ)": {"bonds_to_the_centre": [{"ligand": "Br", "count": 2, "distances_Å": {"Co–Br": 2.216}, "bond_order": 0.74, "relaxed_force_constant_N_per_m": 219, "ligand's_intrinsic_charge_e": -0.54}], "angles_degrees": {"Br–Co–Br": [180]}, "centre's_charge_e": {"intrinsic": 1.08, "Bader": 1.02}, "centre's_intrinsic_spin_population": 2.71, "dipole_moment_D": 0.0, "highest_filled_level_eV": -8.58, "orbital_gap_eV": 4.79, "zero_point_energy_kJ_per_mol": 4.5, "entropy_at_298_K_J_per_mol_K": 307, "strongest_harmonic_infrared_bands_[cm⁻¹,km/mol]": [[411, 101]], "atoms_Å": "Co 0.000 0.000 0.000; Br -1.099 -1.861 -0.490; Br 1.099 1.861 0.490"}}, {"species": "SiH4", "name": "silane", "formula": "H4Si", "smiles": "[SiH4]", "spin": "singlet"}, {"species": "CoHBr", "name": "bromohydridocobalt", "formula": "HBrCo", "spin": "quartet", "⟨S²⟩_in_ωB97M-V": 3.758, "spins_tried": ["doublet", "quartet"], "starts_relaxed": {"by the learned potential": 14, "by DFT, until clearly higher": 6}, "in_PBE0-D3(BJ)": {"bonds_to_the_centre": [{"ligand": "H", "count": 1, "distances_Å": {"Co–H": 1.56}, "bond_order": 0.66, "relaxed_force_constant_N_per_m": 206, "ligand's_intrinsic_charge_e": -0.44}, {"ligand": "Br", "count": 1, "distances_Å": {"Co–Br": 2.28}, "bond_order": 0.51, "relaxed_force_constant_N_per_m": 194, "ligand's_intrinsic_charge_e": -0.67}], "angles_degrees": {"Br–Co–H": [180]}, "centre's_charge_e": {"intrinsic": 1.11, "Bader": 1.0}, "centre's_intrinsic_spin_population": 2.96, "dipole_moment_D": 1.57, "highest_filled_level_eV": -8.12, "orbital_gap_eV": 4.18, "zero_point_energy_kJ_per_mol": 15.9, "entropy_at_298_K_J_per_mol_K": 272, "strongest_harmonic_infrared_bands_[cm⁻¹,km/mol]": [[238, 271], [310, 31], [1880, 330]], "atoms_Å": "Co 0.000 0.000 0.000; H -0.987 -1.081 -0.539; Br 1.444 1.581 0.782"}}, {"species": "SiH3Br", "name": "bromosilane", "formula": "H3BrSi", "spin": "singlet", "starts_relaxed": {"by the learned potential": 16, "by DFT, until clearly higher": 3}, "in_PBE0-D3(BJ)": {"bonds_to_the_centre": [{"ligand": "H", "count": 3, "distances_Å": {"Si–H": 1.48}, "bond_order": 0.94, "relaxed_force_constant_N_per_m": 290, "ligand's_intrinsic_charge_e": -0.11}, {"ligand": "Br", "count": 1, "distances_Å": {"Si–Br": 2.217}, "bond_order": 0.96, "relaxed_force_constant_N_per_m": 234, "ligand's_intrinsic_charge_e": -0.28}], "angles_degrees": {"Br–Si–H": [108], "H–Si–H": [111]}, "centre's_charge_e": {"intrinsic": 0.62, "Bader": 2.69}, "dipole_moment_D": 1.25, "highest_filled_level_eV": -8.46, "orbital_gap_eV": 7.8, "zero_point_energy_kJ_per_mol": 67.2, "entropy_at_298_K_J_per_mol_K": 263, "strongest_harmonic_infrared_bands_[cm⁻¹,km/mol]": [[428, 40], [921, 284], [942, 96], [2240, 58], [2255, 161]], "atoms_Å": "Si 0.000 0.000 0.000; H -0.192 -1.029 -1.046; H -1.290 0.641 0.340; H 0.618 -0.595 1.205; Br 1.367 1.556 -0.791"}}], "run_times": ["search over shapes, conformers and spins, with the learned potential OrbMol-v2, 4 runs (3 to 5 atoms): 10 to 14 s each on 4 vCPUs (AMD EPYC).", "PBE0-D3(BJ) relaxations and vibrations, in the DFT code, 4 runs (3 to 5 atoms): 10 to 1,824 s each on 4 vCPUs (AMD EPYC).", "single points in four functionals, with PBE0's charges and bond orders, in the DFT code, 5 runs (3 to 8 atoms): 12 to 348 s each on 4 vCPUs (AMD EPYC).", "CCSD(T) in a triple-zeta basis, and MP2 in a quadruple-zeta one, in the DFT code (3 atoms): 143 s on 8 vCPUs (AMD EPYC).", "CCSD(T) in a triple-zeta basis, and MP2 in a quadruple-zeta one, in the DFT code, 3 runs (3 to 5 atoms): 5 to 85 s each on 4 vCPUs (AMD EPYC).", "search for the saddle point, with the learned potential OrbMol-v2 (8 atoms): 80 s on 4 vCPUs (AMD EPYC).", "PBE0-D3(BJ) saddle search and vibrations, in the DFT code (8 atoms): 2,002 s on 4 vCPUs (AMD EPYC).", "CCSD(T) in a triple-zeta basis, and MP2 in a quadruple-zeta one, in the DFT code (8 atoms): 852 s on 16 vCPUs (AMD EPYC)."]}